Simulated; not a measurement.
{"formula": "Ga2Te5", "space_group": "I4/m", "property": "orbital make-up of the electronic states", "method": {"name": "r²SCAN+rVV10, with Löwdin's projections of the states", "program": "our DFT code", "known_error": "In our tests on 61 crystals, our DFT code and VASP agreed within 0.05 eV on a centre and 1 point on a share nine times in ten, but another choice of orbitals often changes a share by 10 to 60% of itself, and typically moves a centre by 0.1 eV, or by 0.3 for an early metal's d and 0.7 for a metal's p."}, "notes": ["Our DFT code projects the states on free atoms' orbitals, made orthogonal by Löwdin's method, and our own script averages over energy, so counts and shares are approximate.", "A shell's centre is the mean energy of the middle 80% of its filled states, over all its element's atoms, and its marks are the means around their 10% and 90% points. Its count includes its share of the bonds, so a formally empty shell has one too.", "Energies are from the valence-band top, and states are counted down to −17 eV. A shell may have gaps between its marks, so its centre is a mean and needn't be a level. Weight in a distant band can pull a mark far out, and the centre too.", "The shares of the highest filled and the lowest empty state are means over any states that are degenerate with them. Those within 0.3 eV can differ, since a flatter band nearby can outweigh that state.", "The rest of the states lies in shells that aren't named, such as most elements' outer s, or in no orbital, as between the atoms.", "These states are calculated without spin–orbit coupling, which would split Te 5p.", "The remaining notes are on the crystal's structure and ground state.", "Without spin–orbit coupling, a narrow gap in r²SCAN+rVV10 of a compound of Sb, Te, Hg or Tl can be too wide as well as too narrow."], "caution": "The crystal's structure or ground state is in some doubt; see the notes after the results.", "structure": {"cell": {"a": 8.011, "c": 6.86}, "sites": [["Ga", "4d", 0, 0.5, 0.25], ["Te", "2a", 0, 0, 0], ["Te", "8h", 0.1851, 0.33, 0]], "relaxed_in": "r²SCAN+rVV10", "starting_structure": "a calculated one from the Materials Project"}, "values": {"filled_shells": {"Ga 4s": {"electrons_per_atom": 1.2, "centre_eV": -6.62, "lower_mark_eV": -11.9, "upper_mark_eV": -3.3}, "Ga 4p": {"electrons_per_atom": 1.9, "centre_eV": null, "lower_mark_eV": null, "upper_mark_eV": -1.2}, "Te 5s": {"electrons_per_atom": 1.8, "centre_eV": -10.69, "lower_mark_eV": -12.4, "upper_mark_eV": -5.7}, "Te 5p": {"electrons_per_atom": 4.1, "centre_eV": -2.35, "lower_mark_eV": -5.4, "upper_mark_eV": -0.5}}, "shares_within_0.3_eV_of_the_valence_band_top_percent": {"Te 5p": 89, "Te 5s": 6, "Ga 4p": 2, "Ga 4s": 1, "the rest": 2}, "shares_within_0.3_eV_of_the_conduction_band_bottom_percent": {"Te 5p": 49, "Ga 4s": 33, "Ga 4p": 9, "Te 5s": 4, "the rest": 5}, "shares_of_the_highest_filled_state_percent": {"Te 5p": 89, "Te 5s": 6, "Ga 4p": 3, "the rest": 2}, "shares_of_the_lowest_empty_state_percent": {"Te 5p": 46, "Ga 4s": 40, "Ga 4p": 5, "Te 5s": 3, "the rest": 5}}, "ground_state": {"method": "r²SCAN+rVV10", "program": "our DFT code", "energy_above_hull_meV_per_atom": 0, "magnetic_order": "none"}, "notes_on_the_results": {"notes": ["Part of Ga 4p lies far down, among the s bands, which pull its lower mark down to −11.5 eV, and can pull its centre too, which comes out at −4.84 eV, so neither is given as a value.", "The remaining notes are on the crystal's structure and ground state.", "Only estimates put some other structures of this formula higher, so one may still be lower. They rest on stored DFT results in our DFT code's r²SCAN, shifted by a fit to the scale of our DFT code's r²SCAN+rVV10. Only the shift depends on structures that a learned potential relaxed."]}, "run_times": {"this_property": ["Our DFT code, r²SCAN+rVV10 single point with density of states (7 atoms, 5×5×5 k-mesh, 11×11×11 k-mesh for the density of states): 21 s on 16 vCPUs (AMD EPYC)."]}}